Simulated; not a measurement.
{"material": "amorphous Si₉₁Al₉ oxynitride with 84% N", "family": "silicate glasses and oxynitrides", "design": {"base": "Si", "second": "Al", "second_percent": 9, "third": null, "third_percent": 0, "fourth": null, "fourth_percent": 0, "nitrogen": 84}, "nominal_atomic_percent": {"Al": 3.79, "N": 48.66, "O": 9.27, "Si": 38.29}, "method": "One cell of this glass, which learned potentials quenched from the melt and DFT then relaxed. One cell's values scatter about the glass's. Springs kept the hot anions from pairing. So fast a quench leaves more disorder than a real glass has, and the composition may really crystallise or unmix. VASP then calculated the cells in r²SCAN+rVV10 at one k-point, without spin. A cell counts as relaxed if no force is over 0.15 eV/Å. A learned potential proposes how the ions follow a strain or a field, and directions in which it slides are pinned. That can leave one cell's modulus a fifth too high. The moduli are Voigt's averages, an upper bound. Neighbours are counted within 1.32 times the cation's usual distance to its three nearest anions, and their means are over the cations. The mean bond length averages each kind of bond's median. The formation energy is from the elements' crystals and molecules, whose runs had their own cutoff and k-meshes, with no correction. The electrons' responses are plain r²SCAN's. The spectrum is of independent electrons on a finer mesh, with the empty bands raised by HSE06's shift. Tauc's line is fitted where α is 30,000 to 200,000 per cm, and no gap is given where it ends well below the cells' lowest transitions. The index is at 633 nm, from ε∞ in a finite field, with that spectrum's dispersion.", "check_against_measurements": {"summary": "Against measurements on dense films and bulk glasses of oxides and oxynitrides, this method's mean error, and its root-mean-square error in a change, were: density 1% low and 5% (45 cases); Young's modulus 18% low and 21% (29 cases); index 1% high and 3% (34 cases); dielectric constant κ 3% low and 37% (76 cases); Tauc gap 13% low and 23% (31 cases, and 1 with no value). Over amorphous materials of all sorts, they were 1% high and 2% for 50 bond lengths, and 1% high and 13% for 53 coordination numbers. No formation energy or thermal conductivity was compared.", "properties": {"density": {"bar": "met", "least_change_taken_as_resolved": "12%"}, "Young's modulus": {"bar": "missed, with an error in a change of 21% (23% among films), against a bar of 11% and 64% for predicting no change", "least_change_taken_as_resolved": "26%"}, "refractive index": {"bar": "missed, with an error in a change of 4.1% among films, against a bar of 3.5% and 19% for predicting no change", "least_change_taken_as_resolved": "7%"}, "dielectric constant κ": {"bar": "missed, with an error in a change of 37% (45% among films), against a bar of 15% and 90% for predicting no change", "least_change_taken_as_resolved": "45%"}, "Tauc gap": {"bar": "missed, with an error in a change of 23%, against a bar of 9% and 39% for predicting no change", "least_change_taken_as_resolved": "26%"}, "mean bond length": {"bar": "missed, with an error in a change of 2.7% among films, against a bar of 2% and 22% for predicting no change", "least_change_taken_as_resolved": "4%"}, "mean coordination number": {"bar": "missed, with an error in a change of 13% (15% among films), against a bar of 10% and 69% for predicting no change", "least_change_taken_as_resolved": "17%"}}}, "atoms_in_the_cell": {"Al": 4, "N": 48, "O": 10, "Si": 38}, "density_g_per_cm3": 3.015, "youngs_modulus_gpa": 229.486, "mean_coordination": 4.071, "mean_bond_length_angstrom": 1.743, "formation_energy_ev_per_atom": -1.372, "static_dielectric_constant": 8.347, "refractive_index": 1.976, "tauc_gap_ev": 4.407, "bulk_modulus_gpa": 169.659, "shear_modulus_gpa": 90.026, "electronic_dielectric_constant": 3.801, "hse06_gap_between_levels_at_gamma_ev": 4.084, "failures": [], "structure_from_the_learned_potential": {"cubic_cell_side_angstrom": 10.378, "positions_angstrom": {"Al": [[4.938, 7.557, 6.248], [1.667, 2.129, 1.313], [0.297, 0.274, 3.723], [1.456, 1.487, 6.777]], "N": [[5.606, 3.651, 7.805], [3.302, 1.962, 0.246], [7.746, 8.674, 8.464], [4.251, 6.124, 7.308], [8.231, 2.441, 6.13], [5.262, 1.65, 6.192], [7.512, 6.521, 3.378], [8.543, 10.34, 0.382], [1.386, 6.222, 6.272], [2.261, 7.044, 3.475], [0.393, 2.104, 3.044], [2.186, 6.069, 0.891], [6.782, 9.31, 2.666], [0.197, 7.992, 0.545], [2.124, 4.815, 8.6], [9.966, 6.016, 1.968], [9.261, 5.393, 9.787], [2.836, 2.704, 2.701], [6.806, 6.007, 8.718], [7.4, 10.082, 5.901], [5.27, 7.166, 1.756], [0.309, 2.887, 7.371], [0.616, 3.181, 10.314], [4.493, 5.244, 9.969], [9.209, 0.529, 8.008], [3.399, 9.955, 8.881], [8.239, 3.227, 8.799], [1.329, 10.049, 7.206], [5.503, 2.715, 2.278], [9.519, 8.224, 6.611], [4.885, 6.686, 4.593], [4.381, 3.412, 4.776], [5.144, 9.234, 7.126], [9.744, 9.739, 2.47], [8.992, 5.271, 6.814], [7.746, 7.433, 0.65], [10.098, 6.479, 4.532], [6.688, 4.582, 5.413], [9.939, 0.435, 5.396], [2.333, 1.807, 5.246], [6.131, 2.388, 0.02], [4.239, 5.104, 2.452], [8.537, 3.148, 1.397], [6.428, 0.679, 8.486], [8.111, 1.327, 3.428], [1.214, 0.374, 0.414], [8.95, 4.12, 3.975], [6.832, 7.286, 6.085]], "O": [[4.893, 0.192, 1.357], [1.768, 9.795, 3.865], [2.31, 7.605, 8.232], [5.524, 8.398, 9.736], [2.223, 1.906, 8.427], [6.66, 4.888, 1.076], [4.659, 0.588, 3.964], [1.518, 4.385, 4.285], [3.107, 8.497, 5.863], [4.047, 8.733, 3.258]], "Si": [[4.031, 1.718, 4.979], [9.316, 6.746, 0.536], [10.108, 9.843, 6.805], [4.79, 1.791, 0.965], [10.265, 9.723, 0.82], [5.555, 3.417, 6.03], [4.254, 3.567, 3.083], [6.943, 7.58, 9.497], [9.171, 2.222, 7.585], [1.348, 5.942, 4.583], [8.33, 0.954, 5.14], [1.733, 2.804, 3.949], [1.076, 6.918, 1.686], [6.47, 2.499, 8.788], [5.045, 9.611, 8.771], [2.596, 9.053, 7.553], [2.822, 5.301, 10.062], [1.277, 3.298, 8.72], [6.028, 0.257, 6.726], [4.17, 6.707, 3.084], [8.166, 10.304, 2.211], [2.707, 8.626, 4.246], [8.273, 5.112, 8.401], [6.507, 6.226, 4.804], [5.262, 5.271, 8.392], [5.191, 5.582, 1.131], [8.055, 10.251, 9.1], [6.867, 7.62, 2.157], [2.504, 0.779, 9.72], [5.147, 9.928, 2.821], [9.392, 3.72, 0.0], [6.794, 3.293, 1.302], [8.311, 4.094, 5.583], [2.544, 6.124, 7.503], [9.134, 2.706, 2.975], [10.027, 6.606, 6.233], [9.071, 5.784, 3.39], [7.79, 8.482, 6.68]]}}, "structure_relaxed_by_dft": {"cubic_cell_side_angstrom": 10.34, "positions_angstrom": {"Al": [[4.83, 7.517, 6.143], [1.633, 2.161, 1.359], [0.29, 0.279, 3.729], [1.509, 1.495, 6.809]], "N": [[5.608, 3.608, 7.767], [3.272, 2.049, 0.307], [7.695, 8.629, 8.425], [4.249, 6.039, 7.2], [8.179, 2.411, 6.136], [5.184, 1.624, 6.161], [7.494, 6.487, 3.356], [8.493, 10.298, 0.395], [1.385, 6.223, 6.248], [2.177, 7.019, 3.384], [0.372, 2.105, 3.059], [2.265, 6.16, 0.86], [6.742, 9.262, 2.657], [0.213, 7.982, 0.58], [2.093, 4.84, 8.559], [9.97, 5.959, 1.955], [9.241, 5.374, 9.747], [2.822, 2.68, 2.741], [6.786, 5.969, 8.675], [7.284, 10.02, 5.924], [5.291, 7.113, 1.691], [0.32, 2.87, 7.358], [0.625, 3.198, 10.301], [4.484, 5.21, 9.884], [9.212, 0.496, 7.995], [3.4, 9.966, 9.049], [8.215, 3.204, 8.783], [1.461, 10.004, 7.149], [5.491, 2.699, 2.288], [9.504, 8.185, 6.633], [4.868, 6.656, 4.493], [4.37, 3.399, 4.749], [4.811, 9.239, 7.175], [9.689, 9.702, 2.49], [8.954, 5.239, 6.79], [7.75, 7.395, 0.64], [10.039, 6.47, 4.526], [6.661, 4.566, 5.395], [9.875, 0.381, 5.394], [2.301, 1.816, 5.244], [6.117, 2.362, 0.02], [4.208, 5.075, 2.387], [8.512, 3.11, 1.402], [6.378, 0.635, 8.469], [8.052, 1.312, 3.446], [1.184, 0.43, 0.48], [8.912, 4.097, 3.972], [6.744, 7.301, 6.053]], "O": [[4.881, 0.192, 1.295], [1.784, 9.804, 3.781], [2.465, 7.637, 8.161], [5.516, 8.335, 9.715], [2.245, 1.929, 8.442], [6.653, 4.846, 1.051], [4.591, 0.528, 3.926], [1.503, 4.397, 4.258], [3.145, 8.392, 5.667], [3.988, 8.66, 3.082]], "Si": [[3.984, 1.704, 4.919], [9.319, 6.721, 0.536], [10.171, 9.783, 6.804], [4.769, 1.809, 0.967], [10.23, 9.697, 0.851], [5.527, 3.398, 6.005], [4.231, 3.567, 3.068], [6.931, 7.524, 9.464], [9.153, 2.194, 7.573], [1.325, 5.949, 4.564], [8.26, 0.914, 5.163], [1.703, 2.811, 3.964], [1.113, 6.9, 1.711], [6.458, 2.477, 8.762], [5.022, 9.625, 8.887], [2.842, 9.118, 7.554], [2.818, 5.307, 10.011], [1.276, 3.319, 8.705], [5.887, 0.225, 6.72], [4.163, 6.691, 2.983], [8.121, 10.264, 2.221], [2.674, 8.586, 4.12], [8.247, 5.08, 8.374], [6.474, 6.205, 4.769], [5.25, 5.238, 8.319], [5.181, 5.534, 1.076], [8.042, 10.19, 9.074], [6.864, 7.575, 2.132], [2.49, 0.832, 9.776], [5.111, 9.865, 2.757], [9.367, 3.721, 0.026], [6.78, 3.257, 1.305], [8.276, 4.065, 5.574], [2.562, 6.139, 7.458], [9.078, 2.687, 2.99], [9.991, 6.573, 6.229], [9.048, 5.751, 3.37], [7.767, 8.441, 6.658]]}}, "run_times": ["melt and quench on the learned potential PET-MAD-S 1.6 (with VASP's single points, to correct its pressure), 6 runs (100 to 102 atoms): 3,548 to 8,626 s each on 4 vCPUs (AMD EPYC, Intel Xeon).", "r²SCAN+rVV10 relaxation in VASP, 6 runs (100 to 102 atoms): 256 to 496 s each on 16 vCPUs (AMD EPYC).", "r²SCAN response to a field in VASP, 4 runs (100 to 102 atoms): 509 to 1,233 s each on 16 vCPUs (AMD EPYC).", "r²SCAN+rVV10 force constants in VASP, 4 runs (100 to 102 atoms): 323 to 693 s each on 16 vCPUs (AMD EPYC, Intel Xeon).", "r²SCAN+rVV10 elastic constants in VASP, 6 runs (100 to 102 atoms): 568 to 1,482 s each on 16 vCPUs (AMD EPYC).", "HSE06 levels in VASP, 4 runs (100 to 102 atoms): 83 to 260 s each on 16 vCPUs (AMD EPYC, Intel Xeon).", "r²SCAN optical spectrum in VASP, 4 runs (100 to 102 atoms): 283 to 503 s each on 16 vCPUs (AMD EPYC, Intel Xeon)."]}